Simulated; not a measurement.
{"formula": "ScZr2Ti2", "space_group": "P4/mbm", "property": "relaxed structure and formation energy", "method": {"name": "r²SCAN", "program": "dft", "known_error": "On alloys and other crystals with few anions or none in our tests, it missed measured formation enthalpies by 0.05 eV per atom and volumes by 1.5% on average. Its competing phases and elements may have used any of our builds. Put on one zero, their energies agreed within 0.13 meV per atom in nine of ten, but about one magnetic run in fifty ended in another state."}, "notes": ["A learned potential took the relaxation's first steps, and DFT finished it. No distortion of lower symmetry was looked for, except any that an order of spins or orbitals brings, so the crystal may be unstable against one.", "The hull is built from a list of measured and predicted phases of these elements, in the same method. Most of those were relaxed by a learned potential and then loosely by DFT, which in a few left the potential's cell as it was.", "In our tests the cohesive energies of 22 transition metals missed by 0.4 eV per atom on average, and a compound carries its elements' errors in proportion.", "The states at the Fermi level are averaged over about 0.1 eV.", "Our list of phases has no other structure of this formula, so none was compared."], "values": {"formation_energy_eV_per_atom": 0.083, "energy_above_hull_meV_per_atom": 92, "cohesive_energy_eV_per_atom": 4.87, "band_gap_eV": 0.0, "states_at_fermi_level_per_eV_per_atom": 1.2, "unenhanced_sommerfeld_coefficient_mJ_per_K2_per_mol_of_atoms": 2.83, "density_g_per_cm3": 5.03, "volume_Å3_per_atom": 21.32, "magnetic_order": "none", "dimensions_of_bonding": 3, "is_polar": false, "nearest_neighbours_Å": {"Ti–Ti": 2.79, "Zr–Ti": 2.88, "Sc–Ti": 3.1}, "neighbours": {"Sc": "4 Ti at 3.10 Å, 8 Zr at 3.40 Å and 2 Sc at 3.45 Å", "Zr": "6 Ti (2 at 2.88 and 4 at 2.89 Å), 4 Sc at 3.40 Å and 2 Zr at 3.45 Å", "Ti": "3 Ti (1 at 2.79 and 2 at 3.45 Å), 6 Zr (2 at 2.88 and 4 at 2.89 Å) and 2 Sc at 3.10 Å"}, "lowest_mixture_of_other_formulas": [{"formula": "ScZr8", "space_group": "P6/mmm", "share_of_atoms": 0.45, "formation_energy_eV_per_atom": -0.02, "structure_is_by_analogy": true}, {"formula": "Ti", "share_of_atoms": 0.4}, {"formula": "Sc", "share_of_atoms": 0.15}], "energy_above_that_mixture_meV_per_atom": 92}, "structure": {"cell": {"a": 7.857, "c": 3.454}, "sites": [["Sc", "2a", 0, 0, 0], ["Zr", "4h", 0.1669, 0.6669, 0.5], ["Ti", "4g", 0.3744, 0.8744, 0]], "relaxed_in": "r²SCAN", "before_relaxation": {"source": "a calculated one from the Alexandria database", "space_group": "P4/mbm", "cell": {"a": 7.823, "c": 3.479}, "sites": [["Sc", "2a", 0, 0, 0], ["Zr", "4h", 0.1667, 0.6667, 0.5], ["Ti", "4g", 0.3738, 0.8738, 0]]}}, "notes_on_the_results": {"notes": ["The formation energy is relative to hcp Sc (ferromagnetic in r²SCAN, unlike the real metal; the moments lower that metal by about 40 meV per Sc atom), ω-Zr (lower in r²SCAN than its usual form) and ω-Ti (lower in r²SCAN than its usual form).", "No lower state came from starting with parallel or opposed spins."]}, "run_times": {"relaxation_and_ground_state": ["The learned potential PET-MAD, first guess at the structure, which DFT may not use (10 atoms): 9 s on 4 vCPUs (Intel Xeon).", "r²SCAN single point, 11 runs (10 atoms): from 10 s (216 k-points, light settings) to 57 s (216 k-points, spin-polarised, light settings) on 4 vCPUs (AMD EPYC), summing to 4.7 min.", "r²SCAN single point, 6 runs (spin-polarised, light settings): from 17 s (10 atoms, 216 k-points) to 23 s (20 atoms, 108 k-points) on 16 vCPUs, summing to 1.9 min.", "r²SCAN relaxation (10 atoms, 192 k-points, 5 steps): 9 s on 16 vCPUs (AMD EPYC).", "r²SCAN single point with band energies (10 atoms, 216 k-points, bands at 128 k-points): 12 s on 16 vCPUs (AMD EPYC).", "Together these used 56 vCPU-minutes."]}}